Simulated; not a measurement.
{"formula": "K3UCl7", "space_group": "Cm", "property": "magnetic ground state among collinear orders", "method": {"name": "r²SCAN+U (U = 1 eV on uranium)", "program": "dft", "known_error": "On oxides and halides of Ce and uranium we have tested it on only two measured magnets, which are too few to give its error."}, "notes": ["The moments are spins alone, and a site's is that within a sphere whose radius is about 0.4 of its atom's shortest bond.", "The values with spin–orbit coupling rest on a further run, with no atom moved and the spins started along c. All the others leave it out. A small change in an actinide's spin doesn't show that the coupling matters little.", "The moments on uranium are the spins alone, without the orbital moment, which opposes the spin and is usually as large or larger. The real moments on uranium, and their order, may be quite different, or they may vanish.", "In our tests on UO₂, CeO₂ and CeF₃, the gap in r²SCAN+U was about 1 to 3 eV too narrow (against the measured gaps in Chen and Kaltsoyannis, J. Phys. Chem. C 126, 11426, 2022; Lukens et al., Chemical Science, 2023; and Itoh et al., Journal of Luminescence, 2009).", "With spin–orbit coupling a gap in r²SCAN+U is usually too narrow, so it needn't be nearer the real one than the gap without."], "caution": "Some of these results are doubtful; see the notes after them.", "structure": {"cell": {"a": 10.627, "b": 9.954, "c": 8.126, "beta": 125.89}, "sites": [["K", "2a", 0, 0, 0], ["K", "4b", -0.0058, 0.2732, 0.4123], ["U", "2a", 0.447, 0, 0.8599], ["Cl", "2a", 0.1425, 0, 0.4824], ["Cl", "2a", 0.302, 0, 0.0385], ["Cl", "2a", 0.6309, 0, 0.739], ["Cl", "4b", 0.1428, 0.3294, 0.1696], ["Cl", "4b", 0.3783, 0.2521, 0.7003]], "relaxed_in": "r²SCAN+U (U = 1 eV on uranium)", "starting_structure": "a calculated one from the Alexandria database"}, "values": {"magnetic_order": "ferromagnetic", "kind_of_order_is_decided_in_this_method": false, "net_moment_μB_per_formula_unit": 2.0, "magnetisation_T": 0.067, "site_moments_μB": {"U": 1.88}, "with_spin_orbit": {"sizes_of_spin_moments_μB": {"U": 1.77}, "net_spin_moment_μB_per_formula_unit": 1.89}, "without_it_on_the_same_k_points": {"sizes_of_spin_moments_μB": {"U": 1.88}, "net_spin_moment_μB_per_formula_unit": 2.0}}, "ground_state": {"method": "r²SCAN+U", "program": "dft", "energy_above_hull_meV_per_atom": 29}, "notes_on_the_results": {"notes": ["The magnetic order is undecided, since the lowest states are too close to rank with confidence. One of them has opposed spins and no net moment, and the values are for another. The spins lie 7.3 Å or more apart and hardly couple, so they would be paramagnetic at all but the lowest temperatures.", "This is the lowest state found from seven collinear starts. With the full k-points, and relaxed only where that promised a gain, the best other state, in which the share of U–U pairs that are opposed is all at 7.28 Å and none at 8.13 Å, lies within 0.1 meV per U of it.", "The electrons with a U may settle in several states, and this is the lowest that a search found in this cell."]}}